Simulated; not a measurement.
{"step": "SiCl2I* → SiClI* + Cl*", "face": "NbSi₂(10-12)", "about": "Part of a network of reactions for the thermal atomic layer deposition of NbSi2 on itself. The slab was cut from the crystal at rev-vdW-DF2's lattice (a = 4.810, c = 6.607 Å), and is 7.6 Å thick, with its lowest 52% of atoms held and Si outermost. In rev-vdW-DF2 it had the lowest surface energy, by only 1 to 3%, of 24 endings of 6 low-index faces that aren't polar, each in its smallest cell, at chemical potentials midway between those of the film's equilibria with its two neighbouring solids. In rev-vdW-DF2's tests of this slab with Cl, CO and an adatom, a finer k-mesh than the energies' moved an energy of adsorption by up to 0.006 eV (0.5%), a wider cell (where the site was the same) by 0.01 eV (1.0%), and more held layers by 0.03 eV (2.5%), where the percentages are of those energies' mean size.", "method": "Plane-wave PAW DFT in our DFT code. rev-vdW-DF2 made the structures and vibrations, from starts that learned potentials proposed, and r²SCAN+rVV10, optB88-vdW and RPBE are single points on those structures. optB88-vdW is close kin to rev-vdW-DF2, so their agreement shows little, and RPBE has no dispersion, so it binds large fragments too weakly. A star marks what is adsorbed. Each fragment is alone in its cell on a clean face, where a film that grows is crowded and rough. Energies are electronic, with no zero-point energy unless they say so. The slab is Nb27Si60, with its lowest 45 atoms held, in a cell of 1.53 nm² by 25 Å, with a dipole correction. Its k-mesh is 2×2 shifted for structures and 3×3 shifted for energies, which are extrapolated from a Gaussian smearing of 0.2 eV. Each energy had a search for lower electronic states. rev-vdW-DF2's also tested for a magnet, and the other methods have spin only where it found one. Wavenumbers are with the slab held still, so by the reduced mass the stretch of a bond to one of its atoms is too low, by up to about half where that atom is much the lighter. Reactants and products are each at their lowest found, and apart, from runs that aren't among those timed here. Atoms count as bonded within 1.22 times the sum of their covalent radii plus 0.1 Å, and hollows of different stacking aren't told apart.", "search": "The learned potential PET-MAD began 18 scans and 40 guesses with the bonds half made, and refined the lowest, which it also tried at 24 other places. Another learned potential climbed from 32 copies of the lowest tops. DFT tried 4 of the lowest paths, and a lower one may exist. Moves between sites and conformers are taken to be faster than the step. One calculator jumped between all these structures, which is the likely cause of any warning on its trajectory's energy.", "known_errors": ["Against 15 barriers of small molecules on Ru, Rh, Ir and NiAl, derived from measurements (three are those of functionals that match molecular beams, one of them RPBE), the mean absolute error was 0.41 eV (46% of the mean size) in rev-vdW-DF2, 0.50 (55%) in r²SCAN+rVV10, 0.35 (39%) in optB88-vdW and 0.16 (18%) in RPBE. On average rev-vdW-DF2 put the 7 from the gas 0.56 eV (77%) too low, the 5 splittings on the surface 0.29 eV (31%) too low and the 3 recombinations 0.28 eV (22%) too high. In rev-vdW-DF2, 29 differences between them of over 0.2 eV (0.87 on average) were 58% off, and 86% had the right sign. So rev-vdW-DF2 missed our pass mark (0.2 eV and 25%, with differences under 50% off and 85% right in sign). RPBE met it. Trends between faces are barely tested. No measured case had a halogen, a precursor or a large ligand, or was on Mo or a silicide.", "A random 162 steps were searched again on PET-MAD alone, about three times as hard and from another seed. In rev-vdW-DF2 its top was over 0.1 eV lower (about 14% of a typical barrier) in 24, and that much higher in 11. Only 10 of the lower ones were converged saddles that lead to the products, and those were at most 0.5 eV lower.", "As a test of the program alone, VASP made r²SCAN+rVV10 single points on the same structures for 1099 steps of smaller fragments without spin. Its barriers differed from our DFT code's by a mean 0.004 eV (0.6% of their mean size), and by at most 0.03."], "outcome": "The top is a saddle that was converged on DFT's forces, with a negative curvature along its mode. DFT relaxations from its two sides gave the structures before and after it. Those could stop at 0.05 eV/Å, so either may be a shelf and no true minimum.", "top_above_the_reactants_eV": {"rev-vdW-DF2": 0.32, "r²SCAN+rVV10": 0.35, "optB88-vdW": 0.34, "RPBE": 0.35, "range": "0.03 eV, 9% of their mean size (0.03 eV without RPBE)"}, "reaction_energy_eV": {"rev-vdW-DF2": -0.3, "r²SCAN+rVV10": -0.4, "optB88-vdW": -0.23, "RPBE": -0.22, "range": "0.18 eV, 63% of their mean size (0.17 eV without RPBE)", "signs": "agree"}, "rates": {"about": "By transition-state theory, at kT/h over the highest in free energy of the top and the two sides, with no tunnelling, diffusion or count of equivalent paths. Where two fragments meet, a constant is per site, and is to be multiplied by both coverages. The adsorbate's atoms vibrate harmonically on a rigid slab, with imaginary modes and those under 50 cm⁻¹ raised to that, which understates the entropy of what is loosely bound.", "°C": [200, 300, 400], "forward": {"rev-vdW-DF2_zero_point_change_to_the_top_eV": -0.02, "rev-vdW-DF2_prefactor_over_the_top_at_300_°C_per_s": "4.2e+12", "log10_rate_constant_per_s": {"rev-vdW-DF2": [9.4, 10.0, 10.4], "r²SCAN+rVV10": [9.0, 9.7, 10.1], "optB88-vdW": [9.2, 9.8, 10.2], "RPBE": [9.1, 9.7, 10.2], "range": [0.4, 0.3, 0.3], "range_without_RPBE": [0.4, 0.3, 0.3]}}, "backward": {"rev-vdW-DF2_zero_point_change_to_the_top_eV": -0.01, "rev-vdW-DF2_prefactor_over_the_top_at_300_°C_per_s": "5.3e+12", "log10_rate_constant_per_s": {"rev-vdW-DF2": [6.2, 7.4, 8.2], "r²SCAN+rVV10": [4.8, 6.2, 7.2], "optB88-vdW": [6.7, 7.8, 8.5], "RPBE": [6.7, 7.8, 8.6], "range": [1.9, 1.6, 1.4], "range_without_RPBE": [1.9, 1.6, 1.3]}}}, "in_rev-vdW-DF2": {"apart": {"SiCl2I*": "Si to 1 Nb; I to 1 Nb and 1 Si", "Cl*": "Cl to 1 Nb and 1 Si", "SiClI*": "Si to 1 Nb and 1 Si; I to 1 Nb"}, "along_the_path": {"before": {"eV_against_the_top_on_the_structures_mesh": -0.31, "parting_Si2–Cl3_Å": 2.11, "bonded": "Si to 1 Nb; I to 1 Nb and 1 Si"}, "top": {"eV_against_the_top_on_the_structures_mesh": 0.0, "parting_Si2–Cl3_Å": 2.78, "bonded": "Si to 1 Nb and 1 Si; Cl to 1 Si; I to 1 Nb"}, "after": {"eV_against_the_top_on_the_structures_mesh": -0.21, "parting_Si2–Cl3_Å": 4.18, "bonded": "Si to 1 Nb and 1 Si; Cl to 1 Nb and 1 Si; I to 1 Nb"}}, "at_the_top": {"bonds_to_the_slab_Å": {"Si2–Nb(s)": [2.48], "Si2–Si(s)": [2.73], "Cl3–Si(s)": [2.22], "I4–Nb(s)": [3.15]}, "own_bonds_Å": {"Cl1–Si2": 2.07, "Si2–I4": 2.58}, "bader_charge_e": -0.77, "bader_charges_e": {"Cl1": -0.72, "Si2": 1.02, "Cl3": -0.7, "I4": -0.37}, "work_function_eV": {"clean": 4.98, "with_it": 4.96}, "d_band_centre_of_the_bonded_atoms_when_clean_eV": 0.62, "largest_move_of_a_slab_atom_Å": 0.15, "wavenumbers_cm-1": "97i 38 43 55 66 73 103 133 171 253 299 526", "structure_Å": "Cl1 0.00 0.00 3.40; Si2 -0.99 0.19 1.60; Cl3 -2.88 -1.73 2.28; I4 -2.61 2.16 1.99; Nb(s) -0.64 -0.45 -0.77; Si(s) 0.36 1.96 0.01; Si(s) -2.96 -1.66 0.06; Nb(s) -2.07 2.47 -1.10"}}, "run_times": ["a search for a fragment's poses with the learned potential PET-MAD (91 atoms): 565 s on 16 vCPUs (AMD EPYC).", "a search for a step's saddles with the learned potential PET-MAD (91 atoms): 477 s on 16 vCPUs (AMD EPYC).", "rev-vdW-DF2 search for a saddle and its ends in our DFT code, with the learned potential PET-MAD choosing the steps, 2 runs (91 atoms): 303 to 931 s each on 16 vCPUs (AMD EPYC).", "rev-vdW-DF2 relaxation of a slab in our DFT code (87 atoms): 33 s on 16 vCPUs (AMD EPYC).", "rev-vdW-DF2 single point on a slab in our DFT code, with a search for lower electronic states, 3 runs (87 to 91 atoms): 16 to 175 s each on 16 vCPUs (AMD EPYC).", "r²SCAN+rVV10 single point on a slab in our DFT code, with a search for lower electronic states, 2 runs (87 to 91 atoms): 89 to 133 s each on 16 vCPUs (AMD EPYC).", "optB88-vdW single point on a slab in our DFT code, with a search for lower electronic states, 2 runs (87 to 91 atoms): 48 to 61 s each on 16 vCPUs (AMD EPYC).", "RPBE single point on a slab in our DFT code, with a search for lower electronic states, 2 runs (87 to 91 atoms): 24 to 33 s each on 16 vCPUs (AMD EPYC).", "searches for saddles and their ends with a learned potential, and not DFT (91 atoms): 7 s on one shared H100.", "rev-vdW-DF2 force constants of an adsorbate by finite differences in our DFT code (91 atoms): 487 s on 16 vCPUs (Intel Xeon)."]}